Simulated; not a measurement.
{"formula": "K3Ag2CrF9", "space_group": "P-3m1", "property": "Bader charges", "method": {"name": "r²SCAN+U (U = 1 eV on Cr), with Bader's analysis of the density", "program": "our DFT code", "known_error": "In our tests on over 100 crystals, our DFT code's and VASP's mean charges of an element differed by 0.01 e in the median, and by about 0.3 e at most, in perchlorates, where our DFT code's match a calculation with all the electrons."}, "notes": ["A Bader charge is not an oxidation state: in a salt it's usually smaller, and in an alloy it also counts how the atoms share the space.", "Our own script averages the atoms' charges, and gives any maximum of the density on a bond between two like atoms of a non-metal or metalloid to those atoms.", "Electrons between the atoms, as in an electride, count as an atom's unless the density has a maximum there.", "The remaining notes are on the crystal's structure and ground state.", "r²SCAN+U can choose the wrong magnetic order, or give one to a crystal that really has none."], "caution": "The crystal's structure or ground state is in some doubt; see the notes after the results.", "structure": {"cell": {"a": 6.057, "c": 7.396}, "sites": [["K", "1a", 0, 0, 0], ["K", "2d", "1/3", "2/3", 0.302], ["Ag", "2d", "1/3", "2/3", 0.8185], ["Cr", "1b", 0, 0, 0.5], ["F", "3e", 0.5, 0, 0], ["F", "6i", 0.1487, 0.8513, 0.6494]], "relaxed_in": "r²SCAN+U (U = 1 eV on Cr)", "starting_structure": "a calculated one from the Alexandria database"}, "values": {"mean_charges_e": {"K": 0.91, "Ag": 1.04, "Cr": 2.03, "F": -0.76}, "mean_basin_volumes_Å3": {"K": 20.3, "Ag": 15.8, "Cr": 7.4, "F": 15.0}}, "ground_state": {"method": "r²SCAN+U", "program": "our DFT code", "energy_above_hull_meV_per_atom": 22, "magnetic_order": "ferromagnetic"}, "notes_on_the_results": {"notes": ["The remaining notes are on the crystal's structure and ground state.", "The Cr ions lie on a symmetry axis and, by a rough count from the net moment, may have their d level partly filled. Uniform strains that split it led to no clearly lower state, but no run started from a Jahn–Teller distortion that alternates from ion to ion. So r²SCAN+U could have missed a gap that needs such a distortion, or an order of the orbitals or charges.", "The ground state's Fermi level lies about 0.2 eV below a gap of about 2.7 eV, with 1 hole between them for every 15 atoms.", "The crystal comes out as a metal with its U, which suits insulators: a U favours moments, and an order of charges or orbitals that would open a gap can be missed."]}, "run_times": {"this_property": ["Our DFT code, r²SCAN+U single point with Bader charges (15 atoms, 486 k-points, spin-polarised): 51 s on 16 vCPUs (Intel Xeon)."]}}